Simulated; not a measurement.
{"formula": "Ti3AuC", "space_group": "Cmcm", "property": "relaxed structure and formation energy", "method": {"name": "r²SCAN", "program": "our DFT code", "known_error": "On alloys and other crystals with few anions or none in our tests, it missed measured formation enthalpies by 0.05 eV per atom and volumes by 1.5% on average. Its competing phases and elements may have used any of our builds. Put on one zero, their energies agreed within 0.13 meV per atom in nine of ten, but about one magnetic run in fifty ended in another state."}, "notes": ["A learned potential took the relaxation's first steps, and DFT finished it. No distortion of lower symmetry was looked for, except any that an order of spins or orbitals brings, so the crystal may be unstable against one.", "The values with spin–orbit coupling rest on a further run, with no atom moved. All the others leave it out. In our tests on six compounds, our DFT code and VASP differed by 0.01 eV per atom on average in the coupling's effect on the formation energy.", "The hull is built from a list of measured and predicted phases of these elements, in the same method. Most of those were relaxed by a learned potential and then loosely by DFT, which in a few left the potential's cell as it was.", "In our tests the cohesive energies of 22 transition metals missed by 0.4 eV per atom on average, and a compound carries its elements' errors in proportion.", "The states at the Fermi level are averaged over about 0.1 eV.", "A label such as Ti1 counts that element's sites, in the structure's order.", "The formation energy is relative to ω-Ti (lower in r²SCAN than its usual form), fcc Au and graphite."], "values": {"formation_energy_eV_per_atom": -0.692, "energy_above_hull_meV_per_atom": 29, "cohesive_energy_eV_per_atom": 5.71, "band_gap_eV": 0.0, "states_at_fermi_level_per_eV_per_atom": 0.64, "unenhanced_sommerfeld_coefficient_mJ_per_K2_per_mol_of_atoms": 1.51, "density_g_per_cm3": 8.04, "volume_Å3_per_atom": 14.57, "magnetic_order": "none", "formation_energy_with_spin_orbit_eV_per_atom": -0.716, "band_gap_with_spin_orbit_eV": 0.0, "states_at_fermi_level_with_spin_orbit_per_eV_per_atom": 0.62, "dimensions_of_bonding": 3, "is_polar": false, "nearest_neighbours_Å": {"Ti–C": 2.11, "Ti–Au": 2.72}, "neighbours": {"Ti1": "2 C at 2.16 Å (155° apart), 3 Au (2 at 2.76 and 1 at 3.27 Å) and 10 Ti (4 at 2.94, 4 at 3.09 and 2 at 3.11 Å)", "Ti2": "2 C at 2.11 Å (95° apart), 3 Au (2 at 2.72 and 1 at 2.86 Å) and 10 Ti at 2.84 to 3.40 Å", "Au": "9 Ti (8 at 2.72 to 2.86 and 1 at 3.27 Å) and 2 Au at 3.11 Å", "C": "6 Ti (4 at 2.11 and 2 at 2.16 Å) [CTi₆ octahedron, angles 85 to 95°]"}, "lowest_mixture_of_other_formulas": [{"formula": "Ti3C2", "space_group": "Fddd", "share_of_atoms": 0.5, "formation_energy_eV_per_atom": -0.903, "structure_is_from": "Alexandria"}, {"formula": "TiAu", "space_group": "Pmma", "share_of_atoms": 0.3, "formation_energy_eV_per_atom": -0.478, "structure_is_from": "the Materials Project"}, {"formula": "Ti3Au", "space_group": "Pm-3n", "share_of_atoms": 0.2, "formation_energy_eV_per_atom": -0.387, "structure_is_from": "the Materials Project"}], "energy_above_that_mixture_meV_per_atom": -20}, "structure": {"cell": {"a": 3.114, "b": 11.107, "c": 8.423}, "sites": [["Ti", "4c", 0, 0.0415, 0.25], ["Ti", "8f", 0, 0.3773, 0.0482], ["Au", "4c", 0, 0.7467, 0.25], ["C", "4a", 0, 0, 0]], "relaxed_in": "r²SCAN", "before_relaxation": {"source": "a guess, made by putting other elements into another crystal's structure, and relaxing or resizing it with learned potentials", "space_group": "Cmcm", "cell": {"a": 3.086, "b": 11.19, "c": 8.412}, "sites": [["Ti", "4c", 0, 0.039, 0.25], ["Ti", "8f", 0, 0.3783, 0.0455], ["Au", "4c", 0, 0.7452, 0.25], ["C", "4a", 0, 0, 0]]}}, "notes_on_the_results": {"notes": ["The crystal lies 29 meV per atom above another structure of this formula, one from Alexandria in space group Pm-3m. That structure has a formation energy of −0.721 eV per atom and 14.4 Å³ per atom, and is listed with 5 atoms in its primitive cell. On its own mesh of k-points, that structure's gap is zero in r²SCAN.", "The relaxed crystal is itself among the listed phases, one built by analogy with a form of Ti₃NiC.", "No lower state came from starting with parallel or opposed spins."]}, "run_times": {"relaxation_and_ground_state": ["The learned potential PET-MAD, first guess at the structure, which DFT may not use (10 atoms): 12 s on 4 vCPUs (AMD EPYC).", "Our DFT code, r²SCAN single point, 8 runs (10 atoms): from 8 s (288 k-points, light settings) to 30 s (288 k-points, spin-polarised, light settings) on 4 vCPUs (AMD EPYC), summing to 2.6 min.", "Our DFT code, r²SCAN single point, 3 runs (spin-polarised, light settings): from 11 s (10 atoms, 288 k-points) to 24 s (20 atoms, 144 k-points) on 16 vCPUs, summing to 59 s.", "Our DFT code, r²SCAN relaxation (10 atoms, 288 k-points, 6 steps): 11 s on 16 vCPUs (AMD EPYC).", "Our DFT code, r²SCAN single point with band energies (10 atoms, 320 k-points, bands at 286 k-points): 14 s on 16 vCPUs (AMD EPYC).", "Our DFT code, r²SCAN single point with density of states (10 atoms, 144 k-points, 1,152-point k-mesh for the density of states): 8 s on 16 vCPUs (AMD EPYC).", "Our DFT code, r²SCAN+SOC single point with density of states (10 atoms, 144 k-points, 1,152-point k-mesh for the density of states): 26 s on 16 vCPUs (AMD EPYC).", "Together these used 43 vCPU-minutes."]}}